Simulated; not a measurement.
{"guest": "O", "face": "PtSi(011)", "about": "O in place of Si, from the face inwards. That bears on whether it gathers at the face of a growing film of PtSi, or is buried in it. The face was cut from the crystal with a = 5.66, b = 3.63, c = 5.97 Å, with Si outermost.", "method": "Plane-wave PAW DFT in VASP 6.6.1, with its usual datasets at 450 eV. rev-vdW-DF2 made the structures, from the proposals of the learned potential PET-MAD. RPBE, BEEF-vdW and r²SCAN+rVV10 are single points on those, with all lengths scaled to each one's own lattice. The face is an ideal one, in a small cell with no other defect, and energies are electronic unless they say otherwise. The slab is Pt32Si32, 11.3 Å thick with its lowest 20 atoms held, in a cell of 0.79 nm² by 24.9 Å. Its k-mesh is 3×3 for structures and 4×4 shifted for energies, which are extrapolated from a Gaussian smearing of 0.2 eV, and have a dipole correction. The slab's runs have no spin, and each state was tested for a magnet from one start in rev-vdW-DF2. As the clean slab relaxed, an atom moved by 0.34 Å from the ideal cut. Against rev-vdW-DF2's, lengths are +0.7% in RPBE, +0.5% in BEEF-vdW, -0.5% in r²SCAN+rVV10. The guest is counted from H2O less H2, in the gas, and the atom that it replaces from solid Si, which needn't be in equilibrium with this compound.", "search": "One Si atom was replaced in each of 4 of its planes. At each site, PET-MAD relaxed 32 starts up to 1.5 Å off the site, and DFT the lowest one or two that stayed within 2.4 Å of it and left the other atoms on theirs. Any structure in which whole planes of the film had slid was set aside, even if lower, since these values are for the unfaulted film. The guest may be lower between the atoms, on top of the face, or where a neighbour has filled the site, none of which is sought here, and nor is any barrier.", "known_errors": ["Our check against measurements, mostly quoted ones, had only lone atoms in pure metals, with no halogen and only two on a lattice site. It added the interstitials' zero-point energies. For the deepest H's energy against the enthalpy of solution in the bulk, in 14 cases (H), rev-vdW-DF2 was off by a mean 0.11 eV (24% of their mean size), and by 21% in the changes between them, which met our mark. The first figure is 42% in RPBE, 52% in BEEF-vdW and 23% in r²SCAN+rVV10. For the face's state against the deepest, beside the enthalpy of segregation, in 15 cases (C, S, Si and H), rev-vdW-DF2 was off by a mean 0.29 eV (23% of their mean size), and by 56% in the changes between them, which missed our mark. The first figure is 25% in RPBE, 25% in BEEF-vdW and 30% in r²SCAN+rVV10. Those on a lattice site were off by 0.70 eV (50%) and 0.75 eV (79%), against measurements that we had marked beforehand as weak.", "In random samples, the differences between a case's states and tops moved by a mean 0.01 eV (1% of their mean size) and at most 0.10 eV, in 174 cases, with two more k-points each way in rev-vdW-DF2. Lone atoms' formation energies then moved by a mean 0.01 eV (1% of their mean size) and at most 0.14 eV, in 171 cases. The Bader charges' grid wasn't tested.", "Our DFT code, a second code with its own datasets, differed on the energies between states and tops by a mean 0.02 eV (1% of their mean size) and at most 0.14 eV, in 122 cases, and in r²SCAN+rVV10 by a mean 0.02 eV (1% of their mean size) and at most 0.15 eV, in 122 cases. It didn't repeat the formation energies.", "On lattice sites, a larger slab moved those differences in rev-vdW-DF2 by a mean 0.11 eV (13% of their mean size) and at most 0.53 eV, in 18 cases, and the formation energies by a mean 0.09 eV (5% of their mean size) and at most 0.59 eV, in 20 cases.", "Between the atoms, a larger slab moved those differences in rev-vdW-DF2 by a mean 0.08 eV (4% of their mean size) and at most 0.37 eV, in 9 cases, and the formation energies by a mean 0.05 eV (4% of their mean size) and at most 0.20 eV, in 9 cases.", "With three times the starts, on the same potential, 1 of 119 states and 1 of 15 tops were new or over 0.05 eV lower."], "sites": [{"site_under_the_outermost_atoms_Å": 0.0, "the_guest_lies": "beside or over the vacancy, rather than in it", "formation_energy_eV": {"rev-vdW-DF2": 1.41, "RPBE": 1.4, "BEEF-vdW": 1.06, "r²SCAN+rVV10": 1.3, "range": "0.35 eV, 27% of their mean size", "signs": "agree"}, "energy_over_that_at_5.1_Å_eV": {"rev-vdW-DF2": -1.5, "RPBE": -1.72, "BEEF-vdW": -1.65, "r²SCAN+rVV10": -1.65, "range": "0.22 eV, 13% of their mean size", "signs": "agree"}, "in_rev-vdW-DF2": {"move_off_the_site_Å": 1.52, "height_over_the_clean_face's_outermost_atoms_Å": 0.65, "nearest_neighbours_Å": {"Si": [1.61]}, "bader_charge_e": -1.23, "largest_move_of_a_film_atom_Å": 1.42, "it_and_its_neighbours_Å": "O 0.00 0.00 0.65; Si -0.21 1.15 -0.45"}}, {"site_under_the_outermost_atoms_Å": 1.9, "outcome": "No minimum was found with the guest on that site. DFT's starts ended 2 with one of the film's atoms moved by over 1.5 Å and 1 with the guest over 2.4 Å from the site."}, {"site_under_the_outermost_atoms_Å": 3.1, "the_guest_lies": "beside or over the vacancy, rather than in it", "formation_energy_eV": {"rev-vdW-DF2": 2.61, "RPBE": 2.4, "BEEF-vdW": 2.07, "r²SCAN+rVV10": 2.27, "range": "0.54 eV, 23% of their mean size", "signs": "agree"}, "energy_over_that_at_5.1_Å_eV": {"rev-vdW-DF2": -0.31, "RPBE": -0.72, "BEEF-vdW": -0.65, "r²SCAN+rVV10": -0.67, "range": "0.41 eV, 70% of their mean size", "signs": "agree"}, "in_rev-vdW-DF2": {"move_off_the_site_Å": 1.73, "height_over_the_clean_face's_outermost_atoms_Å": -2.27, "nearest_neighbours_Å": {"Si": [1.66, 1.67]}, "bader_charge_e": -1.58, "largest_move_of_a_film_atom_Å": 1.32, "it_and_its_neighbours_Å": "O 0.00 0.00 -2.27; Si -0.60 0.04 -3.82; Si 0.18 -1.03 -0.97"}}, {"site_under_the_outermost_atoms_Å": 5.1, "the_guest_lies": "beside or over the vacancy, rather than in it", "formation_energy_eV": {"rev-vdW-DF2": 2.92, "RPBE": 3.12, "BEEF-vdW": 2.72, "r²SCAN+rVV10": 2.94, "range": "0.40 eV, 14% of their mean size", "signs": "agree"}, "in_rev-vdW-DF2": {"move_off_the_site_Å": 1.26, "height_over_the_clean_face's_outermost_atoms_Å": -4.18, "nearest_neighbours_Å": {"Si": [1.67]}, "bader_charge_e": -1.23, "largest_move_of_a_film_atom_Å": 0.22, "it_and_its_neighbours_Å": "O 0.00 0.00 -4.18; Si 0.73 1.01 -3.08"}}], "doubts": ["Some of these results are doubtful; see the notes after them."], "notes_on_the_results": {"doubts": ["The state at 0.0 Å has one of the film's atoms 1.4 Å off its site, so its energy includes that rearrangement.", "The state at 0.0 Å isn't the lowest that was found. A structure with the guest over 2.4 Å from the site lies 0.99 eV lower, in rev-vdW-DF2 on the structures' mesh, and such structures weren't sought for themselves.", "The state at 3.1 Å has a whole plane of the film shifted sideways by 0.3 Å, so its energy may depend on the slab's size."]}, "run_times": ["rev-vdW-DF2 single points on a crystal at several volumes in VASP, 2 runs (2 to 8 atoms): 395 to 790 s each on 16 vCPUs (AMD EPYC).", "RPBE single points on a crystal at several volumes in VASP, 2 runs (2 to 8 atoms): 23 to 208 s each on 16 vCPUs (AMD EPYC).", "BEEF-vdW single points on a crystal at several volumes in VASP, 2 runs (2 to 8 atoms): 395 to 862 s each on 16 vCPUs (AMD EPYC).", "r²SCAN+rVV10 single points on a crystal at several volumes in VASP, 2 runs (2 to 8 atoms): 367 to 845 s each on 16 vCPUs (AMD EPYC).", "a search with the learned potential PET-MAD, 5 runs (64 atoms): 51 to 146 s each on 16 vCPUs (AMD EPYC).", "rev-vdW-DF2 relaxation of a slab in VASP, with the learned potential PET-MAD choosing the steps, 11 runs (64 atoms): 565 to 3,284 s each on 16 vCPUs (AMD EPYC, Intel Xeon).", "rev-vdW-DF2 single point on a slab in VASP, with Bader's charges by critic2, 6 runs (64 atoms): 338 to 437 s each on 16 vCPUs (AMD EPYC, Intel Xeon).", "RPBE, BEEF-vdW and r²SCAN+rVV10 single points on a slab in VASP, 4 runs (64 atoms): 1,657 to 1,931 s each on 16 vCPUs (AMD EPYC, Intel Xeon).", "rev-vdW-DF2 test for spin in VASP, 4 runs (64 atoms): 1,245 to 8,718 s each on 16 vCPUs (AMD EPYC, Intel Xeon).", "rev-vdW-DF2 relaxation of a molecule, and its single points in four functionals, in VASP, 2 runs (2 to 3 atoms): 132 to 209 s each on 16 vCPUs (AMD EPYC)."]}